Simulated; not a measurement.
{"material": "amorphous Ba₀.₇Zr₀.₃O₁.₃ on Si", "family": "amorphous insulators on silicon, germanium and other cubic channels", "design": {"channel": "Si", "host": "Ba", "guest": "Zr", "share": 0.3, "nitrogen": 0}, "what": "one periodic stack of amorphous Ba₀.₇Zr₀.₃O₁.₃ and Si(001), with two interfaces", "formula": "Ba31Zr13O73Si88", "method": "A stack is periodic, with two abrupt interfaces on Si(001), and has no native oxide, interlayer, hydrogen or fixed charge. The insulator has just enough extra anions to take the electrons of the faces' cut bonds. The insulator was melted and quenched between the faces by the learned potential PET-MAD, with every mass set to 25 u, under restraints that keep the channel whole, its back bonds free of anions, the anions apart and the film unpolarised. Then r²SCAN relaxed it for up to about eight steps at one k-point, with the channel's inner planes held, and lined up the two sides by the potentials at their atoms. The insulator's edges are medians over 6 cells of the glass alone, which PET-MAD quenched and r²SCAN relaxed. They are from PBE0 with 1/ε∞ of exact exchange, in one snapshot of PET-MAD's zero-point and 300 K vibrations. The channel's edges are HSE06's at r²SCAN's lattice, with the valence edge raised as spin–orbit coupling raises r²SCAN's. The code is our DFT code, but for the channel's lattice and spin–orbit shift and the glass's ε∞, which are VASP's.", "check_against_measurements": {"summary": "This method failed its check, against internal photoemission from one group on 12 channels and photoemission from seven groups on silicon. Between channels, a change in the insulator's conduction edge over the channel's valence edge was 0.68 eV off (root mean square), where 0.5 was allowed and predicting no change gives 0.70. A change of insulator was 0.69 eV off for electrons, against 0.64, and 0.87 for holes, against 0.92. Without silica, both were about twice as far off as predicting no change. Against internal photoemission, the conduction edges of insulators other than silica lay 0.5 eV too low on silicon, on average, and 0.5 eV too high on germanium. Barriers for holes were 0.7 eV too high on average, and Al₂O₃'s and HfO₂'s on silicon 0.9 to 2.3 eV too high. Nine of the alloy channels weren't compared, SiGe among them. The channel's gap, which the barrier for electrons subtracts, is unchecked, as are the density, the permittivity and the bonds.", "properties": {}}, "caveats": ["The potential feels no long-range field, and it sets where the ions near the interface end up, and so the interface's dipole. Melting eight pairs again in r²SCAN moved their mean barriers by up to 0.7 eV, and the standard errors leave that out.", "A stack has a gap if r²SCAN gives it over 0.3 eV at its one k-point. The others are averaged in, and the mean is unsound if they are the majority.", "By our own rule, a cell is partly crystallised if its cations' strongest Bragg peak is over half a perfect crystal's. Glassy ones have 0.15 to 0.4 of it, and some lie between.", "The hybrid's gaps of these glasses can miss those of real films by about 2 eV either way. Silica's is 9.9 eV against a measured 8.9 (Afanas'ev and Stesmans, 2000)."], "this_stack": {"electron_barrier_ev": 1.975, "hole_barrier_ev": 1.792, "r2scan_gap_at_one_k_point_ev": 0.332}, "mean_of_all_stacks": {"electron_barrier_ev": 1.215, "hole_barrier_ev": 2.553, "percent_with_a_gap": 90.0}, "partly_crystallised": false, "strongest_bragg_peak_of_the_cations": 0.216, "mean_atom_of_the_channel_faces": {"bonds_to_insulator_anions": 1.938, "bonds_to_insulator_cations": 0.0, "bonds_along_the_face": 0.0, "share_with_under_four_bonds": 0.062}, "largest_force_left_ev_angstrom": 0.297, "quench_ps": 13.8, "structure_from_learned_potential": {"lattice_angstrom": [[10.88, 0.0, 0.0], [0.0, 10.88, 0.0], [0.0, 0.0, 34.746]], "sites_fractional": [["Si", 0.9892, 0.9755, 0.3898], ["Si", 0.2631, 0.2565, 0.3925], ["Si", 0.029, 0.5146, 0.3967], ["Si", 0.2351, 0.7304, 0.394], ["Si", 0.5287, 0.0156, 0.3921], ["Si", 0.7294, 0.2338, 0.3911], ["Si", 0.4792, 0.4733, 0.3921], ["Si", 0.7742, 0.7665, 0.3889], ["Si", 0.1278, 0.3728, 0.3535], ["Si", 0.3769, 0.1194, 0.3532], ["Si", 0.1296, 0.8676, 0.3516], ["Si", 0.3758, 0.6229, 0.3537], ["Si", 0.6245, 0.3743, 0.3517], ["Si", 0.8773, 0.1247, 0.3535], ["Si", 0.6294, 0.8738, 0.3514], ["Si", 0.8835, 0.6178, 0.3538], ["Si", 0.0001, 0.2507, 0.3142], ["Si", 0.2506, 0.9983, 0.3136], ["Si", 0.9999, 0.7471, 0.3129], ["Si", 0.2502, 0.5001, 0.3135], ["Si", 0.4987, 0.2481, 0.3132], ["Si", 0.7523, 0.0019, 0.3128], ["Si", 0.4995, 0.7489, 0.314], ["Si", 0.7517, 0.5007, 0.314], ["Si", 0.125, 0.125, 0.274], ["Si", 0.375, 0.375, 0.274], ["Si", 0.125, 0.625, 0.274], ["Si", 0.375, 0.875, 0.274], ["Si", 0.625, 0.125, 0.274], ["Si", 0.875, 0.375, 0.274], ["Si", 0.625, 0.625, 0.274], ["Si", 0.875, 0.875, 0.274], ["Si", 0.0, 0.0, 0.2348], ["Si", 0.25, 0.25, 0.2348], ["Si", 0.0, 0.5, 0.2348], ["Si", 0.25, 0.75, 0.2348], ["Si", 0.5, 0.0, 0.2348], ["Si", 0.75, 0.25, 0.2348], ["Si", 0.5, 0.5, 0.2348], ["Si", 0.75, 0.75, 0.2348], ["Si", 0.125, 0.375, 0.1957], ["Si", 0.375, 0.125, 0.1957], ["Si", 0.125, 0.875, 0.1957], ["Si", 0.375, 0.625, 0.1957], ["Si", 0.625, 0.375, 0.1957], ["Si", 0.875, 0.125, 0.1957], ["Si", 0.625, 0.875, 0.1957], ["Si", 0.875, 0.625, 0.1957], ["Si", 0.0, 0.25, 0.1566], ["Si", 0.25, 0.0, 0.1566], ["Si", 0.0, 0.75, 0.1566], ["Si", 0.25, 0.5, 0.1566], ["Si", 0.5, 0.25, 0.1566], ["Si", 0.75, 0.0, 0.1566], ["Si", 0.5, 0.75, 0.1566], ["Si", 0.75, 0.5, 0.1566], ["Si", 0.125, 0.125, 0.1174], ["Si", 0.375, 0.375, 0.1174], ["Si", 0.125, 0.625, 0.1174], ["Si", 0.375, 0.875, 0.1174], ["Si", 0.625, 0.125, 0.1174], ["Si", 0.875, 0.375, 0.1174], ["Si", 0.625, 0.625, 0.1174], ["Si", 0.875, 0.875, 0.1174], ["Si", 0.0, 0.9994, 0.0769], ["Si", 0.2505, 0.25, 0.0769], ["Si", 0.9986, 0.502, 0.0784], ["Si", 0.2466, 0.7525, 0.0777], ["Si", 0.4989, 0.001, 0.0775], ["Si", 0.749, 0.2516, 0.0778], ["Si", 0.4983, 0.5012, 0.0773], ["Si", 0.7486, 0.7514, 0.0765], ["Si", 0.1248, 0.3787, 0.0389], ["Si", 0.3761, 0.1262, 0.0366], ["Si", 0.1236, 0.8766, 0.036], ["Si", 0.37, 0.6252, 0.0387], ["Si", 0.6219, 0.376, 0.0379], ["Si", 0.8746, 0.1255, 0.0382], ["Si", 0.6209, 0.8755, 0.0366], ["Si", 0.8745, 0.6249, 0.0374], ["Si", 0.9825, 0.272, 0.0004], ["Si", 0.2705, 0.9835, 0.9969], ["Si", 0.018, 0.7286, 0.9969], ["Si", 0.2299, 0.5196, 0.9981], ["Si", 0.5192, 0.2349, 0.9972], ["Si", 0.7276, 0.0247, 0.999], ["Si", 0.4713, 0.7667, 0.9988], ["Si", 0.7654, 0.4797, 0.9988], ["Ba", 0.254, 0.0109, 0.8261], ["Ba", 0.7997, 0.0148, 0.7931], ["O", 0.6284, 0.1336, 0.9874], ["Ba", 0.1385, 0.8076, 0.614], ["O", 0.8407, 0.465, 0.5368], ["O", 0.7607, 0.2455, 0.81], ["O", 0.7719, 0.1036, 0.6254], ["O", 0.037, 0.2412, 0.9582], ["Zr", 0.6366, 0.0869, 0.6668], ["Zr", 0.9383, 0.1277, 0.6558], ["O", 0.4973, 0.9669, 0.4346], ["O", 0.2456, 0.4225, 0.6031], ["O", 0.1146, 0.3355, 0.8631], ["O", 0.7667, 0.0234, 0.4841], ["O", 0.4389, 0.6731, 0.7223], ["O", 0.5074, 0.1561, 0.6324], ["Ba", 0.0448, 0.6663, 0.744], ["O", 0.9818, 0.4646, 0.4371], ["O", 0.7917, 0.5291, 0.6172], ["O", 0.4854, 0.9252, 0.513], ["Ba", 0.7321, 0.7586, 0.935], ["O", 0.4471, 0.1858, 0.4869], ["O", 0.0421, 0.9822, 0.6608], ["Zr", 0.5859, 0.0633, 0.4934], ["Ba", 0.7476, 0.5113, 0.8355], ["O", 0.614, 0.0604, 0.8471], ["O", 0.9644, 0.4244, 0.8043], ["O", 0.5891, 0.9158, 0.6696], ["O", 0.2907, 0.7912, 0.4318], ["O", 0.3413, 0.3905, 0.7123], ["Ba", 0.346, 0.3902, 0.4769], ["O", 0.0409, 0.2606, 0.6793], ["Ba", 0.4575, 0.9109, 0.7356], ["O", 0.509, 0.7106, 0.9577], ["Zr", 0.3773, 0.5409, 0.5843], ["Ba", 0.2568, 0.2541, 0.927], ["O", 0.9159, 0.1073, 0.8693], ["O", 0.6019, 0.6815, 0.8694], ["O", 0.0161, 0.0029, 0.5307], ["O", 0.1313, 0.6247, 0.4045], ["O", 0.9887, 0.2013, 0.5991], ["Ba", 0.2813, 0.7672, 0.9112], ["O", 0.7253, 0.7182, 0.4294], ["O", 0.7506, 0.7024, 0.5135], ["O", 0.562, 0.3414, 0.8664], ["O", 0.4543, 0.5575, 0.6439], ["Zr", 0.965, 0.8059, 0.8482], ["O", 0.2283, 0.0318, 0.9552], ["Ba", 0.101, 0.0005, 0.7367], ["O", 0.9666, 0.8419, 0.793], ["Zr", 0.1186, 0.5044, 0.8372], ["O", 0.5606, 0.1612, 0.7175], ["O", 0.1782, 0.6324, 0.6788], ["O", 0.8722, 0.3732, 0.9895], ["O", 0.7302, 0.5258, 0.956], ["Ba", 0.8001, 0.969, 0.5659], ["O", 0.2739, 0.4701, 0.9566], ["O", 0.9814, 0.6234, 0.8577], ["Ba", 0.3836, 0.6647, 0.801], ["Zr", 0.5744, 0.2334, 0.8225], ["Ba", 0.0036, 0.479, 0.6491], ["O", 0.9148, 0.5065, 0.7137], ["O", 0.6273, 0.1266, 0.3991], ["Zr", 0.5902, 0.8591, 0.8482], ["Zr", 0.8043, 0.6343, 0.5664], ["O", 0.9676, 0.7669, 0.955], ["O", 0.2495, 0.0589, 0.5862], ["O", 0.5205, 0.4382, 0.567], ["O", 0.5588, 0.3563, 0.7751], ["O", 0.015, 0.1587, 0.7894], ["O", 0.6001, 0.841, 0.7933], ["O", 0.8502, 0.3637, 0.8798], ["O", 0.6249, 0.1209, 0.5464], ["Ba", 0.2781, 0.0122, 0.465], ["O", 0.7958, 0.8539, 0.8637], ["Ba", 0.2736, 0.2174, 0.6531], ["Zr", 0.3473, 0.5648, 0.689], ["O", 0.4779, 0.2829, 0.9555], ["Ba", 0.7234, 0.3245, 0.5854], ["Ba", 0.9024, 0.836, 0.4785], ["O", 0.1049, 0.8831, 0.8743], ["Ba", 0.6571, 0.6735, 0.6588], ["O", 0.8117, 0.123, 0.7001], ["Ba", 0.9459, 0.192, 0.4698], ["Ba", 0.0861, 0.4755, 0.5447], ["Ba", 0.4203, 0.2261, 0.5633], ["Ba", 0.0005, 0.0068, 0.9316], ["O", 0.367, 0.8706, 0.9867], ["O", 0.1241, 0.6236, 0.9858], ["O", 0.3716, 0.3679, 0.3992], ["Ba", 0.9786, 0.4766, 0.9268], ["O", 0.2604, 0.5824, 0.8645], ["Zr", 0.1036, 0.128, 0.5605], ["O", 0.0452, 0.0168, 0.4307], ["O", 0.7729, 0.2883, 0.4312], ["O", 0.5202, 0.5152, 0.4346], ["Zr", 0.4284, 0.2521, 0.7438], ["Ba", 0.4838, 0.9001, 0.589], ["Ba", 0.7596, 0.5027, 0.4675], ["O", 0.4147, 0.17, 0.7966], ["O", 0.4081, 0.8629, 0.8566], ["Ba", 0.5003, 0.5011, 0.92], ["O", 0.257, 0.8658, 0.7707], ["O", 0.2871, 0.1406, 0.7252], ["Ba", 0.716, 0.1867, 0.9086], ["O", 0.3025, 0.5388, 0.5298], ["O", 0.8822, 0.8704, 0.3996], ["O", 0.7765, 0.9828, 0.9573], ["O", 0.341, 0.725, 0.5911], ["O", 0.6972, 0.77, 0.5932], ["Ba", 0.5159, 0.7411, 0.4691], ["Zr", 0.9477, 0.2571, 0.8385], ["Ba", 0.1058, 0.3376, 0.7478], ["O", 0.1909, 0.5348, 0.7855], ["O", 0.1503, 0.2471, 0.5194], ["O", 0.9774, 0.6906, 0.5718], ["Ba", 0.7764, 0.3303, 0.739]]}, "structure_after_r2scan": {"lattice_angstrom": [[10.88, 0.0, 0.0], [0.0, 10.88, 0.0], [0.0, 0.0, 34.746]], "sites_fractional": [["Si", 0.9845, 0.9779, 0.3914], ["Si", 0.2608, 0.2654, 0.3984], ["Si", 0.0229, 0.5238, 0.3968], ["Si", 0.2341, 0.7347, 0.3953], ["Si", 0.5238, 0.0198, 0.3918], ["Si", 0.7293, 0.2327, 0.3942], ["Si", 0.478, 0.4783, 0.3949], ["Si", 0.7731, 0.7662, 0.3897], ["Si", 0.1277, 0.3753, 0.3547], ["Si", 0.3709, 0.1302, 0.3539], ["Si", 0.1301, 0.8742, 0.3521], ["Si", 0.3749, 0.625, 0.3543], ["Si", 0.6244, 0.3764, 0.3539], ["Si", 0.876, 0.1277, 0.354], ["Si", 0.6265, 0.8749, 0.3516], ["Si", 0.8812, 0.6213, 0.3518], ["Si", 0.0015, 0.2527, 0.3149], ["Si", 0.2528, 0.0021, 0.3139], ["Si", 0.0023, 0.7504, 0.3135], ["Si", 0.2493, 0.5004, 0.3147], ["Si", 0.5002, 0.2499, 0.3145], ["Si", 0.7524, 0.0024, 0.314], ["Si", 0.4991, 0.7487, 0.3142], ["Si", 0.7501, 0.4997, 0.3142], ["Si", 0.125, 0.125, 0.274], ["Si", 0.375, 0.375, 0.274], ["Si", 0.125, 0.625, 0.274], ["Si", 0.375, 0.875, 0.274], ["Si", 0.625, 0.125, 0.274], ["Si", 0.875, 0.375, 0.274], ["Si", 0.625, 0.625, 0.274], ["Si", 0.875, 0.875, 0.274], ["Si", 0.0, 0.0, 0.2348], ["Si", 0.25, 0.25, 0.2348], ["Si", 0.0, 0.5, 0.2348], ["Si", 0.25, 0.75, 0.2348], ["Si", 0.5, 0.0, 0.2348], ["Si", 0.75, 0.25, 0.2348], ["Si", 0.5, 0.5, 0.2348], ["Si", 0.75, 0.75, 0.2348], ["Si", 0.125, 0.375, 0.1957], ["Si", 0.375, 0.125, 0.1957], ["Si", 0.125, 0.875, 0.1957], ["Si", 0.375, 0.625, 0.1957], ["Si", 0.625, 0.375, 0.1957], ["Si", 0.875, 0.125, 0.1957], ["Si", 0.625, 0.875, 0.1957], ["Si", 0.875, 0.625, 0.1957], ["Si", 0.0, 0.25, 0.1566], ["Si", 0.25, 0.0, 0.1566], ["Si", 0.0, 0.75, 0.1566], ["Si", 0.25, 0.5, 0.1566], ["Si", 0.5, 0.25, 0.1566], ["Si", 0.75, 0.0, 0.1566], ["Si", 0.5, 0.75, 0.1566], ["Si", 0.75, 0.5, 0.1566], ["Si", 0.125, 0.125, 0.1174], ["Si", 0.375, 0.375, 0.1174], ["Si", 0.125, 0.625, 0.1174], ["Si", 0.375, 0.875, 0.1174], ["Si", 0.625, 0.125, 0.1174], ["Si", 0.875, 0.375, 0.1174], ["Si", 0.625, 0.625, 0.1174], ["Si", 0.875, 0.875, 0.1174], ["Si", 0.001, 0.9978, 0.0776], ["Si", 0.2512, 0.249, 0.0776], ["Si", 0.9997, 0.5007, 0.0789], ["Si", 0.2469, 0.7517, 0.0782], ["Si", 0.4995, 0.9997, 0.078], ["Si", 0.7495, 0.2506, 0.0784], ["Si", 0.4984, 0.5008, 0.0781], ["Si", 0.7492, 0.7504, 0.0772], ["Si", 0.1257, 0.3764, 0.0398], ["Si", 0.3751, 0.124, 0.0378], ["Si", 0.1231, 0.8747, 0.0368], ["Si", 0.3699, 0.6235, 0.0397], ["Si", 0.6203, 0.3742, 0.0392], ["Si", 0.8748, 0.1223, 0.0395], ["Si", 0.6206, 0.8724, 0.0376], ["Si", 0.8745, 0.6233, 0.0387], ["Si", 0.9826, 0.2685, 0.0024], ["Si", 0.2703, 0.9813, 0.9983], ["Si", 0.018, 0.7254, 0.9984], ["Si", 0.2303, 0.5177, 0.9992], ["Si", 0.5191, 0.2309, 0.9991], ["Si", 0.7279, 0.0208, 0.0009], ["Si", 0.4704, 0.7646, 0.9999], ["Si", 0.7658, 0.4768, 0.0014], ["Ba", 0.2426, 0.9824, 0.8252], ["Ba", 0.7914, 0.995, 0.7987], ["O", 0.6287, 0.1298, 0.9897], ["Ba", 0.1245, 0.7651, 0.6193], ["O", 0.8175, 0.437, 0.5405], ["O", 0.7478, 0.228, 0.8124], ["O", 0.76, 0.0701, 0.6223], ["O", 0.0358, 0.2381, 0.9599], ["Zr", 0.6216, 0.0569, 0.6637], ["Zr", 0.9223, 0.093, 0.6548], ["O", 0.4894, 0.9666, 0.4337], ["O", 0.2208, 0.3867, 0.6114], ["O", 0.1006, 0.3181, 0.8653], ["O", 0.7586, 0.9868, 0.4766], ["O", 0.4324, 0.6421, 0.72], ["O", 0.4993, 0.1278, 0.6271], ["Ba", 0.0395, 0.6525, 0.7449], ["O", 0.9675, 0.485, 0.4371], ["O", 0.7688, 0.4929, 0.6217], ["O", 0.5109, 0.9304, 0.5179], ["Ba", 0.7307, 0.7531, 0.9358], ["O", 0.437, 0.1743, 0.4834], ["O", 0.021, 0.9458, 0.664], ["Zr", 0.5894, 0.0623, 0.4865], ["Ba", 0.7394, 0.4935, 0.8341], ["O", 0.5996, 0.0385, 0.8485], ["O", 0.9527, 0.4079, 0.8072], ["O", 0.5659, 0.8872, 0.6667], ["O", 0.2888, 0.791, 0.4339], ["O", 0.3219, 0.3632, 0.7149], ["Ba", 0.3751, 0.3978, 0.4859], ["O", 0.0204, 0.2217, 0.6825], ["Ba", 0.4428, 0.8836, 0.7346], ["O", 0.5091, 0.706, 0.9593], ["Zr", 0.3481, 0.4973, 0.5878], ["Ba", 0.2571, 0.2523, 0.9268], ["O", 0.9023, 0.0917, 0.8707], ["O", 0.5969, 0.6629, 0.8713], ["O", 0.9888, 0.9467, 0.5371], ["O", 0.1256, 0.6333, 0.4042], ["O", 0.9987, 0.1664, 0.6014], ["Ba", 0.2689, 0.7448, 0.9133], ["O", 0.7299, 0.7123, 0.4302], ["O", 0.7817, 0.6923, 0.5195], ["O", 0.5402, 0.3198, 0.8666], ["O", 0.4437, 0.5059, 0.6448], ["Zr", 0.9566, 0.7889, 0.8509], ["O", 0.2264, 0.0335, 0.9573], ["Ba", 0.0832, 0.9832, 0.7375], ["O", 0.9622, 0.8244, 0.7961], ["Zr", 0.1063, 0.4866, 0.8383], ["O", 0.5389, 0.1325, 0.7134], ["O", 0.1661, 0.6036, 0.6808], ["O", 0.8713, 0.3693, 0.9926], ["O", 0.7302, 0.5219, 0.9584], ["Ba", 0.7586, 0.9282, 0.5587], ["O", 0.2781, 0.4691, 0.9581], ["O", 0.971, 0.6065, 0.86], ["Ba", 0.3727, 0.6423, 0.8018], ["Zr", 0.5596, 0.2126, 0.8227], ["Ba", 0.9863, 0.4495, 0.6514], ["O", 0.9109, 0.4762, 0.7187], ["O", 0.6251, 0.1263, 0.4016], ["Zr", 0.5774, 0.8374, 0.8489], ["Zr", 0.8021, 0.5997, 0.5719], ["O", 0.9651, 0.766, 0.9571], ["O", 0.2404, 0.9989, 0.591], ["O", 0.4765, 0.3933, 0.561], ["O", 0.5463, 0.3264, 0.7738], ["O", 0.9971, 0.1429, 0.7908], ["O", 0.5838, 0.8145, 0.7942], ["O", 0.8345, 0.3486, 0.8813], ["O", 0.6568, 0.1459, 0.5321], ["Ba", 0.2642, 0.0263, 0.4617], ["O", 0.7856, 0.8377, 0.8641], ["Ba", 0.256, 0.1843, 0.6527], ["Zr", 0.3344, 0.5313, 0.6891], ["O", 0.4773, 0.2773, 0.9573], ["Ba", 0.6853, 0.3001, 0.5877], ["Ba", 0.922, 0.8053, 0.4766], ["O", 0.0969, 0.8668, 0.877], ["Ba", 0.6366, 0.6399, 0.6612], ["O", 0.7889, 0.0948, 0.6975], ["Ba", 0.9115, 0.1578, 0.4802], ["Ba", 0.0613, 0.4044, 0.552], ["Ba", 0.4067, 0.1663, 0.5581], ["Ba", 0.9995, 0.0032, 0.9327], ["O", 0.367, 0.8689, 0.9878], ["O", 0.1249, 0.622, 0.9869], ["O", 0.3704, 0.3759, 0.4042], ["Ba", 0.9655, 0.4616, 0.9266], ["O", 0.2471, 0.5634, 0.8664], ["Zr", 0.0941, 0.0645, 0.5646], ["O", 0.035, 0.0156, 0.4333], ["O", 0.7724, 0.2796, 0.4354], ["O", 0.5236, 0.524, 0.4366], ["Zr", 0.4139, 0.2223, 0.7433], ["Ba", 0.4634, 0.8549, 0.5932], ["Ba", 0.7579, 0.496, 0.4703], ["O", 0.4038, 0.1413, 0.7966], ["O", 0.3964, 0.8382, 0.8581], ["Ba", 0.5044, 0.4931, 0.9212], ["O", 0.2445, 0.834, 0.7702], ["O", 0.2708, 0.1115, 0.7265], ["Ba", 0.7017, 0.1693, 0.9085], ["O", 0.2555, 0.5026, 0.5369], ["O", 0.8813, 0.8691, 0.3989], ["O", 0.7753, 0.9777, 0.9591], ["O", 0.3287, 0.6819, 0.5973], ["O", 0.6814, 0.7299, 0.595], ["Ba", 0.52, 0.754, 0.4651], ["Zr", 0.9358, 0.2414, 0.8396], ["Ba", 0.0908, 0.3213, 0.7481], ["O", 0.1784, 0.5173, 0.7869], ["O", 0.1526, 0.1756, 0.5239], ["O", 0.9763, 0.6179, 0.5872], ["Ba", 0.7655, 0.2978, 0.7385]]}, "definitions": "The barrier for holes is the channel's valence edge less the insulator's, and that for electrons is the insulator's conduction edge less the channel's. By our own rule, the glass's valence edge passes over one filled level for every 20 anions, which in oxides usually puts it 0.2 to 0.7 eV under the highest, and with nitrogen can put it further. Its conduction edge passes over up to as many empty levels that are spread over fewer than ten atoms.", "run_times": ["r²SCAN and HSE06 on the channel's crystal in our DFT code (8 atoms): 26 s on 16 vCPUs (Intel Xeon).", "melt, quench and vibrations of the glass with PET-MAD, 6 runs (92 atoms): 1,248 to 2,220 s each on 4 vCPUs (AMD EPYC, Intel Xeon).", "r²SCAN relaxation of the glass in our DFT code, 6 runs (92 atoms): 288 to 543 s each on 16 vCPUs (AMD EPYC, Intel Xeon).", "levels of the glass in our DFT code, once with HSE06 and twice with dielectric-dependent PBE0, 6 runs (92 atoms): 293 to 688 s each on 16 vCPUs (AMD EPYC, Intel Xeon).", "melt and quench of the insulator on the channel with PET-MAD, 10 runs (205 atoms): 508 to 1,392 s each on 16 vCPUs (AMD EPYC, Intel Xeon).", "r²SCAN relaxation of the stack in our DFT code, 10 runs (205 atoms): 138 to 370 s each on 16 vCPUs (AMD EPYC, Intel Xeon)."]}